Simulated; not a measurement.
{"property": "charge levels of a point defect", "host": "β-Si₃N₄", "formula": "Si3N4", "space_group": "P6_3/m", "defect": "Mg on a site of Si", "symbol": "Mg_Si", "method": "The defects' values and the gaps are calculated by DFT, and not measured. The main ones are the hybrid HSE06's, with PBE0's and r²SCAN's beside them where those were obtained. The program is the DFT code (and for some runs version 0.2.0), a plane-wave PAW code, at 420 eV, with one mean-value k-point in each supercell. In every functional the cell is held at r²SCAN's lattice, and the host's sites and the distances between them are r²SCAN's. At each charge r²SCAN relaxed many starts in the small cell (sites, bonds made or broken, spins and random moves), and the best of those in the main cell. HSE06 then relaxed the best few at the charges that might be stable, with further starts where a carrier might settle on one atom. PBE0, whose gap is wider, relaxed HSE06's lowest states again. Charged cells have Kumagai and Oba's correction (Phys. Rev. B 89, 195205), by our own code, with the static permittivity. Band edges are the perfect crystal's in the same functional, a hybrid's from a coarse mesh plus r²SCAN's change to a fine one, and they aren't shifted to the measured gap. As a check of the size, r²SCAN's lowest structures were relaxed again in the large cell. There is no spin–orbit coupling, dispersion term or vibrational energy. Each run's spin is collinear and fixed. Open shells with no net spin were tried only on dangling bonds in a covalent crystal, or where some moments had turned over by themselves. Holes on separate anions were mostly tried only with parallel spins, so their net spin is undecided.", "known_error": "Against 60 measured levels of pairs, most of them in Si and none a deep one in an oxide, this method's HSE06 missed by 0.09 eV on average and by at most 0.42, so close levels or spins may be in the wrong order, and 14 of the 60 came out metastable or at or beyond a band's edge. Against 18 measured binding energies HSE06 missed by 0.21 eV on average and by at most 0.74, nearly always binding too strongly. Other functionals' values weren't checked against measurements. Levels in wide-gap oxides and nitrides are probably less sure, since they move with the share of exact exchange. The large cell moved about 95% of r²SCAN's levels and bindings by 0.09 eV or less, though it tends to move a layered host's further. Searching 61 defects again, with three times the random moves, found a lower state in HSE06 for 5 of them, by 0.2 to 0.5 eV, and at 7 of 183 stable charges.", "definitions": "Each charge has the lowest sites, shape and spin that were found for it, so a level may join states on unlike sites. Levels are thermodynamic. Stable charges, structures and unlabelled values are HSE06's. A level at or just beyond an edge is of a localised state, and may lie inside the real gap, above all where HSE06's is too narrow. Another functional's values are for the same charges, from its own valence band, and may lie outside its own gap. They're left out where no such state was obtained in it, or its lowest isn't counted. A state isn't counted if a carrier has over 30% of its weight spread on the far half of the atoms, so shallow, hydrogen-like levels are missing, and such a donor or acceptor shows as charged across the gap. Nor is one in which the host breaks down at an extreme charge, by joining its anions with more holes than the parts bring or by further atoms leaving their sites, though most that have a milder charge's shape do count, as do most pairs with v_O at +2. Such states weren't searched in full. A state's energy is its cell's less the perfect cell's, with its electrons exchanged at the valence band's top and no reservoir for its atoms. Its nearest atoms are in Å from its middle. An atom's moment is the spin in its share of the cell, which can be a neighbour's dangling bond's. A small v is a vacancy.", "notes_with_values_in_HSE06_unless_they_name_another_method": [], "band_gap_eV": {"HSE06": 5.78, "PBE0": 6.54, "r2SCAN": 4.99}, "stable_charges_in_HSE06": [0, -1, -2], "charge_transition_levels": [{"transition": "(0/-1)", "above_valence_band_eV": {"HSE06": 0.54, "PBE0": 0.91, "r2SCAN": 0.28, "r2SCAN_in_the_large_cell": 0.25}, "below_conduction_band_in_HSE06_eV": 5.24}, {"transition": "(-1/-2)", "above_valence_band_eV": {"HSE06": 1.41, "PBE0": 1.79, "r2SCAN": 0.91, "r2SCAN_in_the_large_cell": 0.92}, "below_conduction_band_in_HSE06_eV": 4.37}], "states": [{"method": "HSE06", "charge": 1, "stable_for_fermi_levels_eV": null, "net_spin_μB": 3, "structure": "One Mg lies on a 4-fold site of Si, with 4 N at 1.90 to 2.00 Å. Its largest moments, in μB, are 0.73 on N, 0.73 on N and 0.72 on N.", "energy_eV": {"HSE06": -1282.133}, "of_which_Kumagai_Oba_correction_eV": 0.187}, {"method": "HSE06", "charge": 0, "stable_for_fermi_levels_eV": [0.0, 0.54], "net_spin_μB": 2, "structure": "One Mg lies on a 4-fold site of Si, with 4 N at 1.91 to 2.02 Å. Its largest moments, in μB, are 0.72 on N and 0.72 on N.", "energy_eV": {"HSE06": -1282.182}, "of_which_Kumagai_Oba_correction_eV": 0, "nearest_atoms": ["Mg 0.00 0.00 0.00", "N 0.89 -0.39 1.64", "N 0.89 -0.39 -1.64", "N -1.87 -0.65 0.00", "N -0.28 2.00 0.00"], "next_state_found": {"method": "HSE06", "higher_by_eV": {"HSE06": 0.08}, "net_spin_μB": 2, "structure": "One Mg lies on a 4-fold site of Si, with 4 N at 1.91 to 1.99 Å. Its largest moments, in μB, are 0.73 on N and 0.71 on N."}}, {"method": "HSE06", "charge": -1, "stable_for_fermi_levels_eV": [0.54, 1.41], "net_spin_μB": 1, "structure": "One Mg lies on a 4-fold site of Si, with 4 N at 1.92 to 2.01 Å. Its largest moments, in μB, are 0.73 on N.", "energy_eV": {"HSE06": -1281.642}, "of_which_Kumagai_Oba_correction_eV": 0.216, "nearest_atoms": ["Mg 0.00 0.00 0.00", "N 0.06 0.98 -1.65", "N 0.06 0.98 1.65", "N -1.49 -1.23 0.00", "N 1.57 -1.27 0.00"], "next_state_found": {"method": "HSE06", "higher_by_eV": {"HSE06": 0.39}, "net_spin_μB": 1, "structure": "One Mg lies on a 4-fold site of Si, with 4 N at 1.92 to 2.04 Å. Its largest moments, in μB, are 0.73 on N."}}, {"method": "HSE06", "charge": -2, "stable_for_fermi_levels_eV": [1.41, 5.78], "net_spin_μB": 0, "structure": "One Mg lies on a 4-fold site of Si, with 4 N at 1.94 to 1.95 Å.", "energy_eV": {"HSE06": -1280.232}, "of_which_Kumagai_Oba_correction_eV": 0.853, "nearest_atoms": ["Mg 0.00 0.00 0.00", "N -0.02 1.01 1.66", "N -0.02 1.01 -1.66", "N 1.51 -1.23 0.00", "N -1.56 -1.17 0.00"]}, {"method": "HSE06", "charge": -3, "stable_for_fermi_levels_eV": null, "net_spin_μB": 1, "structure": "One Mg lies on a 4-fold site of Si, with 4 N at 1.94 Å. Its largest moments, in μB, are 0.23 on Si and 0.23 on Si.", "energy_eV": {"HSE06": -1273.549}, "of_which_Kumagai_Oba_correction_eV": 1.813}, {"method": "HSE06", "charge": -4, "stable_for_fermi_levels_eV": null, "net_spin_μB": 0, "structure": "One Mg lies on a 4-fold site of Si, with 4 N at 1.95 Å. Of the host's other atoms, these have drawn together: Si–Si from 2.91 to 2.39 Å, Si–Si from 3.05 to 2.54 Å and Si–Si from 3.05 to 2.54 Å.", "energy_eV": {"HSE06": -1267.824}, "of_which_Kumagai_Oba_correction_eV": 3.04}], "search": {"charges_tried": [-4, -3, -2, -1, 0, 1, 2], "r2SCAN_relaxations_in_the_small_cell": 393, "r2SCAN_relaxations_in_the_main_cell": 21, "HSE06_relaxations": 17}, "host_crystal": {"lattice": "relaxed in r²SCAN", "primitive_cell_Å": ["0.0000 0.0000 -2.9056", "3.8027 -6.5865 0.0000", "-7.6055 0.0000 0.0000"], "atoms_Å": ["Si -4.0126 -3.9121 -2.1792", "Si 0.2099 -2.6744 -0.7264", "Si 1.3817 -5.4311 -0.7264", "Si -5.1844 -1.1554 -2.1792", "Si -2.2112 -1.5190 -2.1792", "Si -1.5916 -5.0676 -0.7264", "N -3.8027 -2.1955 -2.1792", "N 0.0000 -4.3910 -0.7264", "N -2.4278 -4.6168 -2.1792", "N -1.3750 -1.9697 -0.7264", "N -4.8211 -4.4109 -0.7264", "N 1.0184 -2.1756 -2.1792", "N 1.4094 -6.3806 -2.1792", "N -5.2121 -0.2059 -0.7264"], "static_permittivity_in_r2SCAN_xx_yy_zz": [7.7, 7.7, 7.7], "supercells": {"small": {"atoms": 84, "nearest_image_Å": 9.6}, "main": {"atoms": 168, "nearest_image_Å": 13.2, "matrix": [[0, 2, 1], [0, 1, -1], [-4, -1, 0]], "k_point": [0.105, -0.188, -0.292]}, "large": {"atoms": 336, "nearest_image_Å": 16.3}}}, "run_times": ["search of many r²SCAN relaxations, four at a time, in the small cell, 7 runs (84 atoms): 491 to 1,871 s each on 16 vCPUs (AMD EPYC).", "r²SCAN relaxation, in the main cell, 22 runs: 46 to 168 s each on 8 vCPUs (AMD EPYC).", "HSE06 band edges, in the primitive cell (14 atoms): 13 s on 32 vCPUs (AMD EPYC).", "r²SCAN band edges, in the primitive cell, 2 runs (14 atoms): 4 to 16 s each on 32 vCPUs (AMD EPYC).", "HSE06 relaxation, in the main cell, 18 runs: 5 to 14 s each on one H100.", "r²SCAN relaxation, in the large cell: 35 s on 32 vCPUs (AMD EPYC).", "r²SCAN relaxation, in the large cell, 4 runs: 5 to 8 s each on one H100.", "PBE0 relaxation, in the main cell, 6 runs: 5 to 10 s each on one H100.", "PBE0 band edges, in the primitive cell (14 atoms): 11 s on 32 vCPUs (AMD EPYC)."]}